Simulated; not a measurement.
{"formula": "Mg9Si5", "space_group": "P6_3/m", "property": "electric field gradients and quadrupole couplings", "method": {"name": "r²SCAN", "program": "dft", "known_error": "In our tests on 74 crystals, 83 quadrupole couplings of various elements lay typically 10% from the measured ones, and within 25% four times in five, though small ones can be far off."}, "notes": ["The gradients are for atoms at rest. Vzz is the tensor's principal value of largest size. A coupling is the size of eQVzz/h, for the isotope's tabulated quadrupole moment Q (Stone, IAEA, INDC(NDS)-0833, 2021). A site's number counts its element's sites in the structure's order."], "caution": "Some of these results are doubtful; see the notes after them.", "values": {"sites": {"Mg1": {"Vzz_1e21_V_per_m2": -0.3, "asymmetry": 0.84, "Vzz_axis": "along c", "isotope": "25Mg", "quadrupole_coupling_size_MHz": 1.43, "highest_NQR_line_MHz": 0.389}, "Mg2": {"Vzz_1e21_V_per_m2": 0.91, "asymmetry": 0.82, "Vzz_axis": "at 71° to its shortest bond (to Si)", "isotope": "25Mg", "quadrupole_coupling_size_MHz": 4.4, "highest_NQR_line_MHz": 1.2}, "Si1": {"Vzz_1e21_V_per_m2": -1.77, "asymmetry": 0.0}, "Si2": {"Vzz_1e21_V_per_m2": 3.42, "asymmetry": 0.0}, "Si3": {"Vzz_1e21_V_per_m2": -0.87, "asymmetry": 0.0}}}, "structure": {"cell": {"a": 7.141, "c": 12.287}, "sites": [["Mg", "6h", 0.3459, 0.0719, 0.25], ["Mg", "12i", 0.0843, 0.679, 0.0831], ["Si", "2c", "1/3", "2/3", 0.25], ["Si", "4e", 0, 0, 0.1007], ["Si", "4f", "1/3", "2/3", 0.5871]], "relaxed_in": "r²SCAN", "starting_structure": "a calculated one from the Materials Project"}, "ground_state": {"method": "r²SCAN", "program": "dft", "energy_above_hull_meV_per_atom": 70, "magnetic_order": "none"}, "notes_on_the_results": {"notes": ["Where the asymmetry is near 1, Vzz's sign and axis say little.", "The remaining notes are on the crystal's structure and ground state.", "Learned potentials relaxed some other structures of this formula and put them higher, and DFT didn't calculate them, so one may still be lower.", "In r²SCAN, a gap as narrow as this crystal's is often half the real one, or less."]}, "run_times": {"this_property": ["r²SCAN single point with electric field gradients (28 atoms, 81 k-points): 6 s on 16 vCPUs (Intel Xeon)."]}}